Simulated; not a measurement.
{"what": "The passage of one Zr atom through monolayer 1T-TiS₂ with no defect.", "series": ["Metals through monolayer 1T-TiS₂ with no defect (the metal changes)", "Zr through openings in monolayer 1T-TiS₂ (the opening changes)", "Zr through sheets with no defect (the sheet changes)"], "method": "Plane-wave PAW DFT in our DFT code, with a smooth cutoff about 360 eV, Gaussian smearing of 0.05 eV, a dipole correction and a search for lower electronic states at each minimum and top. Structures, and every value that names no other method, are from r²SCAN+rVV10 on a shifted 2×2 k-mesh, at its own lattice constant. The values of HSE06+rVV10, rev-vdW-DF2, RPBE are single points at those structures, and not their own minima or saddles. HSE06's rVV10 has our DFT code's own fitted damping. RPBE has no dispersion. Each value under energies includes the change that r²SCAN+rVV10 gave on a shifted 4×4 k-mesh. The periodic cell is neutral, with one guest, and the sheet free-standing, with no substrate, metal film or field. Energies are static, with no zero-point or thermal terms, and with collinear spin and no spin–orbit coupling.", "search": "The learned potential PET-MAD-S 1.6 proposed the structures: it dropped the atom on up to ten spots of each face (or of one, where they're alike) and put it at 16 random places in the sheet, all within 2.3 Å of the cell's middle, and relaxed 5 ways through, of which 1 had its minima relaxed in DFT. The minima and tops given here were then relaxed in r²SCAN+rVV10, with every atom free and the cell fixed, the tops by a climbing elastic band. The atom was also dropped on any of the usual sites that those lacked in r²SCAN+rVV10 itself. The path is the lowest over all those hops, which may be joined through copies by symmetry. Hops that looked far lower than the highest weren't climbed. No path was tried on which the atom stays behind in place of one of the sheet's, so a lower route may exist. The landings and the path were chosen on the coarser k-mesh. In choosing the deepest minimum, two more within 0.15 eV of the lowest were also compared on the finer one.", "lab_check": "The barriers are unchecked, as we found no measured one for a metal's passage through a known opening. Against related measurements, mostly on supported sheets or bulk crystals, r²SCAN+rVV10 missed two of our marks. Taking a top under the free atom's energy plus 0.3 eV as passable, it gave 4 of 5 reported outcomes (3 of them inferred with DFT's help), but not the only one that was blocked, Au at bilayer silica. For K on graphene it gave a binding 46% (0.46 eV) stronger, and a height just over 7% lower, than those on graphite, against marks of 25% and 7%. It met our marks on 6 bond lengths in graphene's holes (1.2% off on average; 4 are EXAFS fits of N-doped carbon powders) and on adatoms' sites and magnetism (5 of 6 right, but not Co's site).", "known_errors": "The search can miss a lower path or minimum. A second one, with other random starts and twice the effort, moved 5 of 58 random cases' barriers by over 0.1 eV: one down by 0.4 eV (53%), and four up by 8 to 14%. Another learned potential led DFT to a barrier over 0.1 eV lower in 2 of 27 (by 4 to 5%), and to such a deeper minimum in 1 of 28 (by 7% of its binding). Cells about twice as large moved 10 barriers by 0.05 eV on average (1.5% of their mean, but 45% of the smallest), and their binding energies by up to 7%, though the cases that depend most on the k-mesh weren't among them. In 4 cases VASP, on the same structures, differed by up to 0.02 eV in the barrier (at most 8%) and up to 0.13 eV in the binding energy (29% of that one).", "definitions": "A minimum counts if the guest has pulled none of the sheet's atoms from its place, or else only where no other was found. A landing is the lowest such one that an atom dropped from that side relaxed into, which can lie within the sheet, or at which the proposed paths stopped at over 1.9 Å from the middle on that side, if the way from there has the same top. A barrier is the path's top over that landing, so it leaves out the energy to get away again afterwards. The binding energy is the free atom's and the empty sheet's, less that of the deepest minimum that counts, which needn't lie on the path. A height is over the sheet's middle plane, as that lies about the atom. The solid metal is hcp Zr.", "empty_sheet": {"cell": "Ti16S32", "unstrained_lattice_constant_A": 3.411, "faces_are_alike": true, "widest_straight_channel_radius_to_the_nuclei_A": 1.14, "cell_moment_muB": {"r²SCAN+rVV10": 0.0, "HSE06+rVV10": 0.0, "rev-vdW-DF2": 0.0, "RPBE": 0.0}, "work_function_of_the_upper_face_eV": 5.98}, "free_atom_moment_muB": {"r²SCAN+rVV10": 4.0, "HSE06+rVV10": 4.0, "rev-vdW-DF2": 2.0, "RPBE": 2.0}, "energies": {"barrier_from_above_eV": {"r²SCAN+rVV10": 1.69, "HSE06+rVV10": 1.2, "rev-vdW-DF2": 1.57, "RPBE": 1.55}, "binding_energy_eV": {"r²SCAN+rVV10": 6.38, "HSE06+rVV10": 6.17, "rev-vdW-DF2": 6.9, "RPBE": 6.16}, "top_over_the_free_atom_eV": {"r²SCAN+rVV10": -4.69, "HSE06+rVV10": -4.97, "rev-vdW-DF2": -5.33, "RPBE": -4.61}, "deepest_minimum_over_the_solid_metal_eV": {"r²SCAN+rVV10": -0.42}, "top_over_the_solid_metal_eV": {"r²SCAN+rVV10": 1.27}}, "agreement": {"barrier_from_above": "The 4 functionals span 0.49 eV (29% of r²SCAN+rVV10's value), and agree on the sign.", "binding_energy": "The 4 functionals span 0.74 eV (12% of r²SCAN+rVV10's value), and agree on the sign.", "top_over_the_free_atom": "The 4 functionals span 0.72 eV (15% of r²SCAN+rVV10's value), and agree on the sign."}, "rates": {"about": "log₁₀ of the passages a second of an atom at the upper landing, by Arrhenius's law with an assumed, and not calculated, attempt frequency of 10¹³ per second. It leaves out getting away on the far side, and the atom's leaving by easier ways.", "at_100_C": {"r²SCAN+rVV10": -9.8, "HSE06+rVV10": -3.2, "rev-vdW-DF2": -8.2, "RPBE": -7.9, "spread_in_decades": 6.6}, "at_400_C": {"r²SCAN+rVV10": 0.3, "HSE06+rVV10": 4.0, "rev-vdW-DF2": 1.2, "RPBE": 1.4, "spread_in_decades": 3.7}}, "landing_from_above": {"height_A": 2.48, "nearest_neighbours_A": {"S": [2.34, 2.35, 2.35], "Ti": [3.2, 3.33, 3.35]}, "guest_hirshfeld_moment_muB": 0.41, "guest_bader_charge_e": 1.73, "largest_move_of_a_sheet_atom_A": 0.18, "cell_moment_muB": {"r²SCAN+rVV10": 1.01, "HSE06+rVV10": 1.0, "rev-vdW-DF2": 0.88, "RPBE": 0.98}, "work_function_of_the_upper_face_eV": 4.68}, "top_of_the_path": {"height_A": 0.76, "nearest_neighbours_A": {"S": [2.39, 2.47, 2.66, 2.71, 2.72, 2.73], "Ti": [2.61, 2.94, 3.18, 3.42]}, "guest_hirshfeld_moment_muB": 0.07, "guest_bader_charge_e": 1.89, "sheet_bonds_opened": ["S–Ti from 2.45 to 3.80 Å", "S–Ti from 2.45 to 4.86 Å"], "largest_move_of_a_sheet_atom_A": 1.38, "cell_moment_muB": {"r²SCAN+rVV10": 0.02, "HSE06+rVV10": 0.0, "rev-vdW-DF2": 0.36, "RPBE": 0.34}, "about_the_moments": "On the finer k-mesh r²SCAN+rVV10 gives the cell 1.9 μB, so these moments, and the splitting of any levels, come partly from the coarser one.", "work_function_of_the_upper_face_eV": 5.55, "energy_of_bending_the_sheet_alone_eV": 5.55}, "path": {"about": "From above to below, in r²SCAN+rVV10, without the finer mesh. Energies count from the landing from above, and the images' include the smearing's entropy.", "steps": [{"minimum_eV": 0.0, "height_A": 2.48, "nearest_neighbours_A": {"S": [2.34, 2.35, 2.35], "Ti": [3.2, 3.33, 3.35]}}, {"hop": "not climbed, as it looked far lower than the highest"}, {"minimum_eV": 0.13, "height_A": 1.55, "nearest_neighbours_A": {"S": [2.33, 2.33, 2.33, 2.65], "Ti": [3.14, 3.14, 3.14]}}, {"hop": "climbed", "top_eV": 1.71, "images_height_A": [1.55, 1.57, 1.56, 1.43, 0.76, -0.44, -1.18, -1.56, -1.47], "images_eV": [0.13, 0.31, 0.14, 0.95, 1.71, 1.67, 1.2, 0.17, 0.09], "images_cell_moment_muB": [4.0, 2.0, 4.0, 1.9, 0.0, 2.0, 2.0, 2.0, 0.1], "its_dips_relaxed": [{"minimum_eV": 0.13, "height_A": 1.55, "nearest_neighbours_A": {"S": [2.33, 2.33, 2.33, 2.65], "Ti": [3.14, 3.14, 3.14]}}]}, {"minimum_eV": 0.09, "height_A": -1.47, "nearest_neighbours_A": {"S": [2.39, 2.39, 2.45, 2.51, 2.98], "Ti": [2.92, 3.21, 3.21]}}, {"hop": "not climbed, as it looked far lower than the highest"}, {"minimum_eV": 0.13, "height_A": -1.55, "nearest_neighbours_A": {"S": [2.33, 2.33, 2.33, 2.65], "Ti": [3.14, 3.14, 3.14]}}, {"hop": "not climbed, as it looked far lower than the highest"}, {"minimum_eV": 0.0, "height_A": -2.48, "nearest_neighbours_A": {"S": [2.34, 2.35, 2.35], "Ti": [3.2, 3.33, 3.35]}}]}, "structures": {"about": "Cartesian positions in Å, from r²SCAN+rVV10, of the guest and of 24 of the sheet's atoms about its way.", "cell": [[13.645, 0.0, 0.0], [-6.822, 11.817, 0.0], [0.0, 0.0, 17.0]], "empty": ["Ti -0.84 1.50 0.00", "S 0.86 0.50 1.41", "S -0.86 -0.50 -1.41", "S -0.86 3.44 1.41", "S -2.55 2.47 -1.41", "Ti 2.57 -4.41 0.00", "Ti 0.84 -1.50 0.00", "S 2.55 -2.47 1.41", "S 0.86 -3.44 -1.41", "Ti 2.54 1.45 0.00", "S 4.26 0.49 1.41", "S 2.56 -0.49 -1.41", "Ti 0.87 4.46 0.00", "S 2.56 3.45 1.41", "S 0.85 2.45 -1.41", "Ti 4.28 -1.45 0.00", "S 4.27 2.47 -1.41", "Ti -4.28 1.45 0.00", "S -2.56 0.49 1.41", "S -4.26 -0.49 -1.41", "Ti -0.87 -4.46 0.00", "Ti -2.54 -1.45 0.00", "S -0.85 -2.45 1.41", "S -2.56 -3.45 -1.41"], "landing_from_above": ["Zr -0.86 -0.46 2.53", "Ti -0.85 1.51 0.01", "S 0.99 0.55 1.49", "S -0.85 -0.48 -1.33", "S -0.85 3.45 1.44", "S -2.55 2.47 -1.40", "Ti 2.59 -4.46 0.00", "Ti 0.95 -1.53 -0.09", "S 2.56 -2.46 1.41", "S 0.85 -3.46 -1.40", "Ti 2.64 1.55 -0.03", "S 4.29 0.49 1.41", "S 2.57 -0.48 -1.41", "Ti 0.85 4.43 -0.01", "S 2.57 3.46 1.42", "S 0.85 2.48 -1.40", "Ti 4.29 -1.46 0.00", "S 4.27 2.48 -1.45", "Ti -4.35 1.55 -0.04", "S -2.70 0.56 1.49", "S -4.27 -0.48 -1.42", "Ti -0.85 -4.58 -0.04", "Ti -2.65 -1.51 -0.07", "S -0.84 -2.56 1.49", "S -2.55 -3.45 -1.39"], "top_of_the_path": ["Zr 0.33 -0.45 0.69", "Ti -0.95 2.18 0.85", "S 0.97 1.19 2.31", "S -0.80 -0.61 -1.72", "S -0.91 4.08 1.95", "S -2.37 2.51 -1.00", "Ti 2.51 -4.55 -0.21", "Ti 0.84 -2.18 -1.20", "S 2.18 -2.42 0.96", "S 0.96 -4.19 -2.11", "Ti 2.64 1.73 0.53", "S 4.34 0.42 1.62", "S 2.35 -0.27 -1.12", "Ti 0.90 4.67 0.25", "S 2.67 3.76 1.69", "S 0.70 2.38 -0.78", "Ti 4.26 -1.45 0.03", "S 4.19 2.36 -1.19", "Ti -4.20 1.45 0.12", "S -2.23 0.24 1.35", "S -4.30 -0.40 -1.49", "Ti -0.90 -4.76 -0.43", "Ti -2.62 -1.72 -0.51", "S -0.77 -2.66 0.76", "S -2.62 -3.64 -1.80"]}, "run_times": ["relaxation with r²SCAN+rVV10 in our DFT code (3 atoms): 6 s on 8 vCPUs (AMD EPYC).", "starting structures, relaxed by the learned potential PET-MAD-S 1.6 (48 atoms): 31 s on 4 vCPUs (AMD EPYC).", "r²SCAN+rVV10 relaxations in our DFT code, with searches for lower electronic states, 10 runs (48 to 49 atoms): 81 to 965 s each on 16 vCPUs (AMD EPYC, AMD EPYC 9755, Intel Xeon).", "a search for resting places and paths, by the learned potential PET-MAD-S 1.6 (49 atoms): 904 s on 8 vCPUs (AMD EPYC).", "r²SCAN+rVV10 climbing elastic band in our DFT code, with a search for lower electronic states at its top (49 atoms): 3,940 s on 16 vCPUs (Intel Xeon).", "single points in our DFT code, with searches for lower electronic states, by r²SCAN+rVV10, rev-vdW-DF2, RPBE, 6 runs (1 to 49 atoms): 46 to 1,230 s each on 16 vCPUs (AMD EPYC, AMD EPYC 9755, Intel Xeon, Intel Xeon 6975P-C).", "HSE06+rVV10 single point in our DFT code, started from r²SCAN+rVV10's, with searches for lower electronic states, 3 runs (1 to 49 atoms): 24 to 60 s each on one H100.", "single points in our DFT code, with searches for lower electronic states, by r²SCAN+rVV10 (48 atoms): 359 s on 16 vCPUs (Intel Xeon).", "r²SCAN+rVV10 single points of the free atom in our DFT code, from 2 starts of its spin, with searches for lower electronic states (1 atoms): 91 s on 8 vCPUs (AMD EPYC).", "rev-vdW-DF2 single points of the free atom in our DFT code, from 2 starts of its spin, with searches for lower electronic states (1 atoms): 201 s on 8 vCPUs (Intel Xeon).", "RPBE single points of the free atom in our DFT code, from 2 starts of its spin, with searches for lower electronic states (1 atoms): 61 s on 8 vCPUs (AMD EPYC).", "HSE06+rVV10 single points of the free atom in our DFT code, from 2 starts of its spin, with searches for lower electronic states (1 atoms): 559 s on 8 vCPUs (Intel Xeon).", "HSE06+rVV10 single point in our DFT code, started from r²SCAN+rVV10's, with searches for lower electronic states (48 atoms): 27 s on one H200.", "r²SCAN+rVV10 relaxation of the solid metal in our DFT code (2 atoms): 34 s on 8 vCPUs (Intel Xeon)."]}